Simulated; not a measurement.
{"formula": "K2Tl2P2S6", "space_group": "C2/m", "property": "orbital make-up of the electronic states", "method": {"name": "r²SCAN+rVV10, with Löwdin's projections of the states", "program": "our DFT code", "known_error": "In our tests on 61 crystals, our DFT code and VASP agreed within 0.05 eV on a centre and 1 point on a share nine times in ten, but another choice of orbitals often changes a share by 10 to 60% of itself, and typically moves a centre by 0.1 eV, or by 0.3 for an early metal's d and 0.7 for a metal's p."}, "notes": ["Our DFT code projects the states on free atoms' orbitals, made orthogonal by Löwdin's method, and our own script averages over energy, so counts and shares are approximate.", "A shell's centre is the mean energy of the middle 80% of its filled states, over all its element's atoms, and its marks are the means around their 10% and 90% points. Its count includes its share of the bonds, so a formally empty shell has one too.", "Energies are from the valence-band top, and states are counted down to −17 eV. A shell may have gaps between its marks, so its centre is a mean and needn't be a level. Weight in a distant band can pull a mark far out, and the centre too.", "The shares of the highest filled and the lowest empty state are means over any states that are degenerate with them. Those within 0.3 eV can differ, since a flatter band nearby can outweigh that state.", "The rest of the states lies in shells that aren't named, such as most elements' outer s, or in no orbital, as between the atoms. Most metals' empty p shells aren't projected on, so their neighbours' counts and shares take in part of that weight.", "These states are calculated without spin–orbit coupling, which would split Tl 6p.", "The remaining notes are on the crystal's structure and ground state.", "The gap in r²SCAN+rVV10 is typically 20 to 30% too narrow, by our tests.", "With spin–orbit coupling a gap in r²SCAN+rVV10 is usually too narrow, so it needn't be nearer the real one than the gap without."], "structure": {"cell": {"a": 11.005, "b": 7.781, "c": 8.027, "beta": 109.02}, "sites": [["K", "4i", 0.1356, 0, 0.4091], ["Tl", "4g", 0, 0.2319, 0], ["P", "4i", 0.4551, 0, 0.351], ["S", "4i", 0.3903, 0, 0.7377], ["S", "8j", 0.1502, 0.2834, 0.7173]], "relaxed_in": "r²SCAN+rVV10", "starting_structure": "a calculated one from the Alexandria database"}, "values": {"filled_shells": {"K 3p": {"electrons_per_atom": 6.0, "centre_eV": -13.22, "lower_mark_eV": -13.4, "upper_mark_eV": -12.9}, "Tl 6s": {"electrons_per_atom": 1.8, "centre_eV": -4.13, "lower_mark_eV": -5.7, "upper_mark_eV": -0.5}, "Tl 6p": {"electrons_per_atom": 1.0, "centre_eV": null, "lower_mark_eV": null, "upper_mark_eV": -0.7}, "P 3p": {"electrons_per_atom": 2.9, "centre_eV": null, "lower_mark_eV": null, "upper_mark_eV": -2.9}, "S 3p": {"electrons_per_atom": 4.7, "centre_eV": -2.03, "lower_mark_eV": -5.6, "upper_mark_eV": -0.4}}, "shares_within_0.3_eV_of_the_valence_band_top_percent": {"S 3p": 79, "Tl 6s": 14, "Tl 6p": 2, "P 3p": 2, "the rest": 3}, "shares_within_0.3_eV_of_the_conduction_band_bottom_percent": {"Tl 6p": 45, "S 3p": 17, "P 3p": 12, "Tl 6s": 2, "the rest": 25}, "shares_of_the_highest_filled_state_percent": {"S 3p": 97, "Tl 6p": 1, "the rest": 1}, "shares_of_the_lowest_empty_state_percent": {"Tl 6p": 47, "P 3p": 14, "S 3p": 14, "Tl 6s": 3, "the rest": 22}}, "ground_state": {"method": "r²SCAN+rVV10", "program": "our DFT code", "energy_above_hull_meV_per_atom": 47, "magnetic_order": "none"}, "notes_on_the_results": {"notes": ["Part of Tl 6p lies far down, among the s bands, which pull its lower mark down to −13.0 eV, and can pull its centre too, which comes out at −3.49 eV, so neither is given as a value.", "Part of P 3p lies far down, among the s bands, which pull its lower mark down to −12.7 eV, and can pull its centre too, which comes out at −6.89 eV, so neither is given as a value.", "The highest energy at which K 3p holds most of the states is −13.09 eV, and the next band begins 0.35 eV above that."]}, "run_times": {"this_property": ["Our DFT code, r²SCAN+rVV10 single point with density of states (12 atoms, 4×4×4 k-mesh, 648-point k-mesh for the density of states): 48 s on 16 vCPUs (Intel Xeon)."]}}